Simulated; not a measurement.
{"formula": "Sc2Mn3Co", "space_group": "C2/m", "property": "Bader charges", "method": {"name": "r²SCAN, with Bader's analysis of the density", "program": "our DFT code", "known_error": "In our tests on over 100 crystals, our DFT code's and VASP's mean charges of an element differed by 0.01 e in the median, and by about 0.3 e at most, in perchlorates, where our DFT code's match a calculation with all the electrons."}, "notes": ["A Bader charge is not an oxidation state: in a salt it's usually smaller, and in an alloy it also counts how the atoms share the space.", "Our own script averages the atoms' charges, and gives any maximum of the density on a bond between two like atoms of a non-metal or metalloid to those atoms.", "Electrons between the atoms, as in an electride, count as an atom's unless the density has a maximum there.", "The remaining notes are on the crystal's structure and ground state.", "r²SCAN puts the magnetic metals Cr, Fe and Co too low in energy beside many of their compounds, so one that has been made can seem unstable, most of all where that element is among its competing phases.", "r²SCAN can give a metal moments that are too large, or that the real one lacks, and can choose the wrong order.", "r²SCAN's large moments on Mn made several metals' volumes over 5% too large in our tests."], "caution": "The crystal's structure or ground state is in some doubt; see the notes after the results.", "values": {"mean_charges_e": {"Sc": 1.43, "Mn": -0.53, "Co": -1.26}, "mean_basin_volumes_Å3": {"Sc": 11.5, "Mn": 17.0, "Co": 18.6}}, "structure": {"cell": {"a": 8.534, "b": 5.225, "c": 5.095, "beta": 125.23}, "sites": [["Sc", "4i", 0.3732, 0, 0.6214], ["Mn", "2a", 0, 0, 0], ["Mn", "4e", 0.25, 0.25, 0], ["Co", "2c", 0, 0, 0.5]], "relaxed_in": "r²SCAN", "starting_structure": "a calculated one from the Alexandria database"}, "ground_state": {"method": "r²SCAN", "program": "our DFT code", "energy_above_hull_meV_per_atom": 26, "magnetic_order": "ferrimagnetic"}, "notes_on_the_results": {"notes": ["The remaining notes are on the crystal's structure and ground state.", "The crystal's relaxation began in space group R-3m with 6 atoms in the primitive cell, and didn't keep that symmetry.", "A non-collinear magnetic order, of which none was calculated, is likely to be lower."]}, "run_times": {"this_property": ["Our DFT code, r²SCAN single point with Bader charges (6 atoms, 10×10×10 k-mesh, spin-polarised): 57 s on 16 vCPUs (Intel Xeon)."]}}